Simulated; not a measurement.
{"formula": "ZrSnO4", "space_group": "C2/c", "property": "elastic stiffness", "method": {"name": "r²SCAN, from the stresses under strains of about 1% with the atoms relaxed, at 0 K", "program": "dft", "known_error": "In our tests of r²SCAN on semiconductors and insulators without moments, the bulk modulus was typically 6% from the measured one (167 crystals), and the shear modulus 4%, mostly too high (57)."}, "notes": ["The constants are the independent ones, in Voigt's notation, with x along a and y in the plane of a and b.", "The first three moduli are a polycrystal's, as Hill's means of Reuss's and Voigt's bounds, and they give the sound speeds and the Debye temperature. The hydrostatic bulk modulus is a single crystal's, in the limit of zero pressure. The minimum conductivity is Cahill's estimate of what vibrations alone would carry in the same solid fully disordered, at high temperature, and isn't the crystal's.", "An elastically stable crystal can still have unstable vibrations.", "The values leave out spin–orbit coupling.", "The remaining notes are on the crystal's structure and ground state.", "The gap in r²SCAN is typically 20 to 30% too narrow, by our tests."], "caution": "The crystal's structure or ground state is in some doubt; see the notes after the results.", "values": {"bulk_modulus_GPa": 203, "shear_modulus_GPa": 88.9, "young_modulus_GPa": 233, "poisson_ratio": 0.31, "elastically_stable": true, "elastic_constants_GPa": {"C11": 384, "C12": 102, "C13": 199, "C22": 296, "C23": 125, "C33": 322, "C44": 74.2, "C55": 147, "C66": 58.7, "C15": -6.1, "C25": -2.0, "C35": -1.9, "C46": -3.3}, "density_g_per_cm3": 6.61, "hydrostatic_bulk_modulus_GPa": 199, "bulk_modulus_bounds_GPa": [199, 206], "shear_modulus_bounds_GPa": [83.4, 94.4], "universal_anisotropy_index": 0.69, "bulk_over_shear_modulus": 2.28, "young_moduli_along_x_y_z_GPa": [259, 245, 199], "linear_compressibilities_along_x_y_z_per_TPa": [1.25, 2.34, 1.43], "longitudinal_sound_speed_km_per_s": 6.97, "transverse_sound_speed_km_per_s": 3.67, "mean_sound_speed_km_per_s": 4.1, "debye_temperature_K": 541, "minimum_lattice_thermal_conductivity_W_per_m_K": 1.6}, "structure": {"cell": {"a": 6.844, "b": 10.61, "c": 5.061, "beta": 131.5}, "sites": [["Zr", "4e", 0, 0.1366, 0.25], ["Sn", "4e", 0, 0.5978, 0.25], ["O", "8f", 0.1783, 0.2851, 0.6601], ["O", "8f", 0.2432, 0.031, 0.7441]], "relaxed_in": "r²SCAN", "starting_structure": "a calculated one from the Alexandria database"}, "ground_state": {"method": "r²SCAN", "program": "dft", "energy_above_hull_meV_per_atom": 67, "magnetic_order": "none"}, "notes_on_the_results": {"notes": ["The remaining notes are on the crystal's structure and ground state.", "Another structure of this formula, one from Alexandria in space group Cmmm, lies 26 meV per atom below the crystal."]}, "run_times": {"this_property": ["r²SCAN relaxation in a fixed cell for the elastic constants, 9 runs (12 atoms, 144 k-points): from 9 s (4 steps) to 16 s (5 steps) on 16 vCPUs (AMD EPYC), summing to 1.8 min."]}}